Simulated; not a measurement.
{"formula": "NaMn5Cl12", "space_group": "C2/m", "property": "Bader charges", "method": {"name": "r²SCAN+U+rVV10 (U = 1.7 eV on Mn), with Bader's analysis of the density", "program": "our DFT code", "known_error": "In our tests on over 100 crystals, our DFT code's and VASP's mean charges of an element differed by 0.01 e in the median, and by about 0.3 e at most, in perchlorates, where our DFT code's match a calculation with all the electrons."}, "notes": ["Sites are numbered by element in the order of the structure's list, and are given only where an element's atoms differ by 0.05 e or more.", "A Bader charge is not an oxidation state: in a salt it's usually smaller, and in an alloy it also counts how the atoms share the space.", "Our own script averages the atoms' charges, and gives any maximum of the density on a bond between two like atoms of a non-metal or metalloid to those atoms.", "The remaining notes are on the crystal's structure and ground state.", "In our tests on five chlorides and bromides, the gap in r²SCAN with a U was up to 1.5 eV too narrow.", "r²SCAN+U+rVV10 can choose the wrong magnetic order, or give one to a crystal that really has none."], "caution": "The crystal's structure or ground state is in some doubt; see the notes after the results.", "structure": {"cell": {"a": 6.383, "b": 11.152, "c": 11.777, "beta": 80.23}, "sites": [["Na", "2a", 0, 0, 0], ["Mn", "2d", 0, 0.5, 0.5], ["Mn", "4g", 0, 0.3349, 0], ["Mn", "4h", 0, 0.1664, 0.5], ["Cl", "4i", 0.1283, 0, 0.6204], ["Cl", "4i", 0.3224, 0, 0.1223], ["Cl", "8j", 0.1292, 0.3334, 0.6189], ["Cl", "8j", 0.227, 0.1807, 0.8805]], "relaxed_in": "r²SCAN+U+rVV10 (U = 1.7 eV on Mn)", "starting_structure": "a calculated one from the Alexandria database"}, "values": {"mean_charges_e": {"Na": 0.87, "Mn": 1.48, "Cl": -0.69}, "charges_of_unlike_sites_e": {"Mn1": 1.45, "Mn2": 1.53, "Mn3": 1.45, "Cl1": -0.73, "Cl2": -0.67, "Cl3": -0.72, "Cl4": -0.65}, "mean_basin_volumes_Å3": {"Na": 8.6, "Mn": 10.9, "Cl": 29.1}}, "ground_state": {"method": "r²SCAN+U+rVV10", "program": "our DFT code", "energy_above_hull_meV_per_atom": 10, "magnetic_order": "ferromagnetic", "kind_of_order_is_decided_in_this_method": false}, "notes_on_the_results": {"notes": ["The remaining notes are on the crystal's structure and ground state.", "A distortion to a lower symmetry strains the crystal by up to 1.2% and shifts atoms by up to 0.07 Å, which is averaged out in the structure that is given."]}, "run_times": {"this_property": ["Our DFT code, r²SCAN+U+rVV10 single point with Bader charges (36 atoms, 128 k-points, spin-polarised): 3.1 min on 32 vCPUs (AMD EPYC)."]}}